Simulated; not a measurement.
{"formula": "Na2RaSnS4", "space_group": "I-42m", "property": "spin–orbit splittings at the band edges", "method": {"name": "r²SCAN with spin–orbit coupling", "program": "dft", "known_error": "In our tests on 11 semiconductors with no atom heavier than tellurium, r²SCAN's split-off energies were typically 5% under the measured ones (in Carrier and Wei, arXiv:cond-mat/0403409), while its gaps are usually too narrow, and its spin splittings have had only one test against measurement (Sakano et al., arXiv:1205.3005)."}, "notes": ["The bands, and so the gap, were made self-consistent with spin–orbit coupling, with no atom moved.", "Coordinates of k are in the reciprocal axes of the conventional cell.", "The remaining notes are on the crystal's structure and ground state.", "Nearly all the compounds of Ra from which the hull is built are copies of like elements' compounds, so a missing competing phase is likelier than usual.", "The gap in r²SCAN+rVV10 is typically 20 to 30% too narrow, by our tests."], "values": {"r²SCAN_gap_without_the_coupling_eV": 3.0, "r²SCAN_gap_with_the_coupling_eV": 2.98, "valence_top_at": "near k = (0.03, 0.01, 0)", "conduction_bottom_at": "Γ", "valence_spin_splitting_meV": 5, "valence_spin_splitting_coefficient_α_eV_Å": 0.11, "conduction_spin_splitting_meV": 0, "conduction_spin_splitting_coefficient_α_eV_Å": "under 0.05"}, "structure": {"cell": {"a": 7.253, "c": 8.208}, "sites": [["Na", "4d", 0, 0.5, 0.25], ["Ra", "2a", 0, 0, 0], ["Sn", "2b", 0, 0, 0.5], ["S", "8i", 0.1939, 0.1939, 0.3364]], "relaxed_in": "r²SCAN+rVV10", "starting_structure": "a guess, made by putting other elements into another crystal's structure, with its cell estimated from like compounds, by learned potentials and a fit to DFT's volumes"}, "ground_state": {"method": "r²SCAN+rVV10", "program": "dft", "energy_above_hull_meV_per_atom": 0, "magnetic_order": "none"}, "notes_on_the_results": {"notes": ["Without the coupling, the valence edge at the zone-boundary point k = (0, 0, 1) has three levels within 263 meV. With it, the second pair of levels there lies 251 meV lower than the first, and the third 278 meV lower. The closest fit to one threefold level has a split-off energy of 39 meV. That doesn't count as a value, since unrelated levels can fit so small an energy by chance.", "Without the coupling, the conduction edge isn't a threefold level that lies clear of the other bands, so it gets no split-off energy.", "Spins at the valence edge: the band's two branches lie 5.0 meV apart. The edge lies 0.023 Å⁻¹ from Γ, where time reversal makes them meet, and 1.2 meV higher than the band there. Near Γ they part by 2αk, with a linear coefficient α of 0.11 eV Å across [0 0 1] and next to nothing along it. The spins turn the opposite way to k as k goes round the point, in Dresselhaus's pattern. Their component along any one axis makes up at most 50% of their squared length, with each direction of k weighted by its splitting squared. Rashba's pattern makes up 0% of the spins' squared length, with the same weights.", "Spins at the conduction edge: the band's two branches lie within 1 meV of each other. Near Γ they have no splitting that is linear in k, or one with a coefficient under 0.05 eV Å. The fit gives about 0.014, which is too small to be resolved here."]}, "run_times": {"this_property": ["r²SCAN single point, 2 runs (8 atoms): 11 s (75 k-points) and 21 s (192 k-points) on 4 vCPUs (Intel Xeon).", "r²SCAN single point with band energies, 2 runs (8 atoms, 75 k-points): 7 s (bands at 6 k-points) and 15 s (bands at 36 k-points) on 4 vCPUs (Intel Xeon).", "r²SCAN+SOC single point with band energies (8 atoms, 75 k-points, with a search for the band edges over many further k-points): 2.0 min on 16 vCPUs (Intel Xeon).", "Together these used 36 vCPU-minutes."]}}